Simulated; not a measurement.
{"subject": "Diffusion of one Mn adatom on monolayer 1T-SnS₂", "series": ["Adatoms on monolayer 1T-SnS₂, in which the adatom changes", "Mn adatoms on free-standing monolayers, in which the monolayer changes"], "substrate": "The cell has Sn₁₆S₃₂ and one adatom, in 14.62 × 14.62 Å at 60°, and is 18.4 Å high. The sheet is free-standing, with no atom held, and its unstrained r²SCAN+rVV10 lattice constant is 3.655 Å. The clean slab was relaxed in each semilocal method, also from one random shake, which found nothing lower by over 0.02 eV.", "method": {"r²SCAN+rVV10": "Plane-wave PAW in the DFT code, with a cutoff of 510 eV (the middle of a smooth one), 2 × 2 k-points centred on Γ, Gaussian smearing of 0.01 eV extrapolated to zero, and a dipole correction. Spin is collinear, with a free moment. Each site and saddle is converged to 0.03 eV/Å on DFT's own forces, and each saddle's DFT curvature along its path is negative or nearly zero, unless a doubt says otherwise. Forces had an SCF tolerance of 1e-6 eV an atom, which is looser than the default. Each energy had the default, and the program's search for lower electronic states.", "rev-vdW-DF2": "Converged in the same way at its own lattice constant (+0.8%), with a cutoff of 420 eV. Its points began at r²SCAN+rVV10's, and it had no search of its own for other sites or paths.", "PBEsol": "Converged in the same way at its own lattice constant (-0.3%), with a cutoff of 420 eV. Its points began at r²SCAN+rVV10's, and it had no search of its own for other sites or paths.", "HSE06+D3(BJ)": "Single points on r²SCAN+rVV10's structures, at 420 eV, with the search for lower electronic states. D3 has its published weights, under which its coefficients can jump along a path, so the barriers are HSE06's without it. Only each route's highest saddle was repeated.", "search": "The learned potential PET-OMat-S v1.0.0, corrected to this case's 24 r²SCAN+rVV10 points, proposed the structures. From 8 unlike places it found 3 sites and traced 4 paths between sites. Exchange with the surface's atoms isn't covered. Every energy here is DFT's, but which sites a saddle joins, and the stability of each point in other directions, rest on that corrected potential.", "left_out": "The energies have no zero-point or thermal part, and no spin–orbit coupling. The cell is neutral, and the surface has no defects but those named."}, "known_errors": ["Against 87 measured barriers on flat faces, mostly of metals, r²SCAN+rVV10's median error is 26% (0.08 eV), more often too high than too low, which misses our mark of 20%. Between cases that share an adatom or a substrate and differ by over 0.1 eV, it has the right order in 169 of 186 pairs, with a mean error of 47% of the mean difference. The measurements have errors too, and those of different laboratories sometimes differ severalfold. Only 9 of them aren't on metals (Ge(001), Si(001), TiO2(110), graphene), and there the median error is 31% (0.09 eV), or 26% in PBEsol.", "Against 26 measured adsorption energies of metal atoms, nearly all on metals, r²SCAN+rVV10's median error is 26% (0.53 eV; always guessing the measured median gives 15%), and it binds too strongly in 21. That misses our mark of 10%.", "A harder search from other starts, begun on another potential, was made for 10 random cases of this sort. It changed 1 of 8 barriers by over 0.03 eV (+0.03 eV), and 1 more had a value in only one of the searches. Rearranged structures are only met by chance, and it met one over 0.1 eV below the usual search's lowest in none of those cases. In one its lowest site was 0.4 eV (15%) higher.", "In 5 random cases on sheets, a wider cell changed barriers by a mean of 0.01 eV (2% of their mean size) and at most 0.02 eV, and adsorption energies by a mean of 0.03 eV (1% of their mean size) and at most 0.08 eV. In 1 case the larger cell gave no barrier."], "meanings": "An adsorption energy is from the clean slab and the free atom, and is negative where the atom binds. A barrier for hopping is the highest saddle on the lowest route that was found from the adatom's lowest site to a copy of it, less that site's energy. A structure counts as rearranged, and not as a site, if an atom of the slab has left its place, or if the adatom lies over 2 Å below where it would touch the slab from above (by covalent radii).", "doubts": ["Some of these results are doubtful; see the notes after them."], "energies_eV": {"barrier for hopping, in the easiest direction": {"r²SCAN+rVV10": 1.114, "HSE06": 1.184}, "adsorption energy": {"r²SCAN+rVV10": -3.29, "HSE06+D3(BJ)": -3.022}}, "agreement_between_methods": ["The barrier for hopping spans 0.116 eV among these 4 methods, or 10% of their mean size.", "The adsorption energy spans 0.898 eV among these 4 methods, or 26% of their mean size.", "They agree on the sign of each energy that more than one of them gives."], "rates_per_second": {"about": "At 25, 100, 250 and 400 °C, for crossing one copy of that saddle from the site that its barrier counts from, by transition-state theory with no tunnelling or recrossing. The prefactors haven't been checked against measurements, and an error of 0.1 eV in a barrier changes a rate 49-fold at 25 °C and 5.6-fold at 400 °C.", "hopping, in the easiest direction": {"prefactor": "6.2e12, 7.8e12, 1.1e13, 1.4e13 (assumed to be kT/h, so these rates may be tenfold off or more)", "r²SCAN+rVV10": "9.2e-7, 7.0e-3, 2.0e2, 6.4e4", "rev-vdW-DF2": "5.5e-6, 2.9e-2, 5.6e2, 1.4e5", "PBEsol": "1.3e-6, 9.3e-3, 2.5e2, 7.5e4", "HSE06": "6.0e-8, 7.9e-4, 4.3e1, 1.9e4", "fastest_over_slowest": "91, 37, 13, 7.4"}}, "routes_in_r²SCAN+rVV10": {"barrier for hopping, in the easiest direction": "Routes of this height span the whole plane. On the corrected potential one of them has 3 moves, of 1.5, 1.1 and 1.5 Å, and advances by (1.8, -3.2) Å."}, "sites_and_saddles_in_r²SCAN+rVV10": {"lowest site": {"nearest_neighbours_A": "3 S at 2.34, 1 Sn at 2.63", "height_over_the_clean_slab's_outermost_atom_A": 0.36, "most_displaced_atom_of_the_slab": "Sn, by 0.80 Å", "adatom's_Bader_charge_e": 1.08, "adatom's_Hirshfeld_moment_muB": 4.25, "cell's_moment_muB": 5.0, "highest_filled_and_lowest_empty_level_at_the_sampled_k_points_from_the_vacuum_eV": {"r²SCAN+rVV10": [-5.27, -5.04], "HSE06+D3(BJ)": [-5.47, -4.79]}, "atoms_around_the_adatom_A": "Mn 0.00 0.00 0.00; S 0.00 -2.33 -0.24; S 2.02 1.17 -0.24; S -2.02 1.17 -0.24; Sn 0.00 0.00 -2.63; Sn -3.68 0.00 -1.82; Sn -1.84 3.19 -1.82; Sn 1.84 3.19 -1.82; Sn -1.84 -3.18 -1.82; Sn 3.68 0.00 -1.82; Sn 1.84 -3.18 -1.82"}, "saddle of the hop": {"energy_over_the_lowest_site_eV": 1.114, "place": "the site above a chalcogen of the lower plane", "nearest_neighbours_A": "2 S at 2.32, 1 S at 2.38", "height_over_the_clean_slab's_outermost_atom_A": 1.04, "most_displaced_atom_of_the_slab": "S, by 0.25 Å", "adatom's_Bader_charge_e": 1.18, "adatom's_Hirshfeld_moment_muB": 4.51, "cell's_moment_muB": 5.51, "adatom's_rough_share_of_the_motion_along_the_path": 0.21, "atoms_around_the_adatom_A": "Mn 0.00 0.00 0.00; S 1.98 -0.83 -0.87; S -1.98 -0.83 -0.87; S 0.00 2.20 -0.92; Sn 0.00 -2.06 -2.57; Sn 1.87 1.20 -2.51; Sn -1.87 1.20 -2.51; S 0.00 0.24 -3.93"}, "other site 1": {"energy_over_the_lowest_site_eV": 0.819, "place": "0.6 Å from the site above a chalcogen of the lower plane", "nearest_neighbours_A": "2 S at 2.27, 1 S at 2.62, 1 Sn at 2.69", "height_over_the_clean_slab's_outermost_atom_A": 0.59, "most_displaced_atom_of_the_slab": "S, by 0.53 Å", "adatom's_Bader_charge_e": 1.07, "adatom's_Hirshfeld_moment_muB": 4.25, "cell's_moment_muB": 5.0, "atoms_around_the_adatom_A": "Mn 0.00 0.00 0.00; S -0.93 2.04 -0.32; S 1.30 -1.83 -0.32; S -2.23 -1.29 -0.50; Sn 1.38 0.79 -2.18; Sn -2.42 0.77 -2.07; Sn -0.54 -2.48 -2.07; S -0.64 -0.37 -3.51; S 3.23 1.87 -0.54"}}, "clean_surface": {"band_edges_on_a_Γ_centred_3x3_mesh_from_the_vacuum_eV": {"r²SCAN+rVV10": [-7.12, -5.16], "HSE06+D3(BJ)": [-7.41, -4.94]}, "the_same_at_the_k_points_of_the_adatom's_runs,_which_can_miss_the_edges": {"r²SCAN+rVV10": [-7.12, -5.16], "HSE06+D3(BJ)": [-7.41, -4.94]}}, "free_atom": {"moment_muB": {"r²SCAN+rVV10": 5.0, "rev-vdW-DF2": 5.0, "PBEsol": 5.0, "HSE06+D3(BJ)": 5.0}}, "notes_on_the_results": {"doubts": ["In r²SCAN+rVV10 the saddle of the hop and other site 1 have partly filled or nearly touching levels, so the energy and moment there may depend on the cell and the k-mesh, and no polaron was sought.", "For the saddle of the hop, the program warned in HSE06+D3(BJ) of unstable filling.", "In HSE06+D3(BJ) the saddle of the hop has partly filled or nearly touching levels, so the energy and moment there may depend on the cell and the k-mesh, and no polaron was sought."]}, "run_times": ["r²SCAN+rVV10 scan of a sheet's lattice constant in the DFT code (3 atoms): 14 s on 8 vCPUs (AMD EPYC).", "r²SCAN+rVV10 relaxation of a clean slab (48 atoms): 58 s on 16 vCPUs (AMD EPYC).", "search for sites and paths on the learned potential PET-OMat-S v1.0.0 (49 atoms): 78 s on 8 vCPUs (Intel Xeon).", "r²SCAN+rVV10 single points that steer the search in the DFT code, 4 runs (49 atoms): 101 to 370 s each on 16 vCPUs (AMD EPYC, Intel Xeon).", "search for sites and paths on the learned potential PET-OMat-S v1.0.0, corrected to the DFT points so far, 3 runs (49 atoms): 121 to 149 s each on 8 vCPUs (AMD EPYC).", "r²SCAN+rVV10 points that settle a minimum, and its search for lower states, in the DFT code, 2 runs (49 atoms): 610 to 611 s each on 16 vCPUs (Intel Xeon).", "r²SCAN+rVV10 points that settle a saddle, and its search for lower states, in the DFT code (49 atoms): 720 s on 16 vCPUs (Intel Xeon).", "r²SCAN+rVV10 single point of a clean slab, with the search for lower states, in the DFT code (48 atoms): 57 s on 16 vCPUs (AMD EPYC).", "r²SCAN+rVV10 states of a free atom in the DFT code (1 atoms): 39 s on 8 vCPUs (AMD EPYC).", "r²SCAN+rVV10 single point of a clean slab, for its band edges, in the DFT code (48 atoms): 8 s on one H200.", "rev-vdW-DF2 scan of a sheet's lattice constant in the DFT code (3 atoms): 21 s on 8 vCPUs (AMD EPYC).", "rev-vdW-DF2 relaxation of a clean slab, 2 runs (48 atoms): 14 to 67 s each on 16 vCPUs (AMD EPYC).", "rev-vdW-DF2 single point of a clean slab, with the search for lower states, in the DFT code (48 atoms): 38 s on 16 vCPUs (AMD EPYC).", "rev-vdW-DF2 states of a free atom in the DFT code (1 atoms): 22 s on 8 vCPUs (AMD EPYC).", "rev-vdW-DF2 points that settle a minimum, and its search for lower states, in the DFT code (49 atoms): 327 s on 16 vCPUs (AMD EPYC).", "rev-vdW-DF2 points that settle a saddle, and its search for lower states, in the DFT code (49 atoms): 296 s on 16 vCPUs (Intel Xeon).", "PBEsol scan of a sheet's lattice constant in the DFT code (3 atoms): 15 s on 8 vCPUs (AMD EPYC).", "PBEsol relaxation of a clean slab, 2 runs (48 atoms): 8 to 37 s each on 16 vCPUs (AMD EPYC).", "PBEsol single point of a clean slab, with the search for lower states, in the DFT code (48 atoms): 32 s on 16 vCPUs (AMD EPYC).", "PBEsol states of a free atom in the DFT code (1 atoms): 10 s on 8 vCPUs (AMD EPYC).", "PBEsol points that settle a minimum, and its search for lower states, in the DFT code (49 atoms): 538 s on 16 vCPUs (Intel Xeon).", "PBEsol points that settle a saddle, and its search for lower states, in the DFT code (49 atoms): 236 s on 16 vCPUs (Intel Xeon).", "HSE06+D3(BJ) single point of a clean slab, with the search for lower states, in the DFT code (48 atoms): 22 s on one H200.", "HSE06+D3(BJ) states of a free atom in the DFT code (1 atoms): 39 s on 8 vCPUs (Intel Xeon).", "HSE06+D3(BJ) single point of a clean slab, for its band edges, in the DFT code (48 atoms): 8 s on one H200.", "HSE06+D3(BJ) single points, with the search for lower states, in the DFT code (49 atoms): 72 s on one H100."]}